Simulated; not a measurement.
{"formula": "ScNi2Al", "space_group": "Fm-3m", "property": "optical response and colour of a metal", "method": {"name": "r²SCAN", "program": "dft", "known_error": "In our tests on 21 metals, its reflectance near 633 nm missed the measured one by 4 percentage points in the median, but by 19 to 28 in copper, TiN and AuAl₂, and in an earlier test by 38 in VN."}, "notes": ["The spectrum is that of independent particles, without local fields or spin–orbit coupling. The free electrons' damping isn't calculated, but taken as 0.1 eV. The transitions between bands are smeared by 0.1 eV, and their lifetimes, which would smooth peaks and dips, are left out.", "A reflectance is a flat surface's at normal incidence, and the colour is that of its mirror reflection in daylight. They and ε are means over polarisations. The film is free-standing and has that mean ε, and the sunlight is AM1.5G. The sphere is far smaller than the wavelength, and a value for a range is a mean over photon energy.", "The lowest plasmon is taken as the first energy at which ε₁ rises through zero with an ε₂ under 2, or under 5 if that zero is sharp. The strongest peak of energy loss can lie far higher. Over 8 eV ε₁ often grazes zero, so the plasmon can be many eV wide, and another zero could have counted. Its energy hasn't been tested against measurement."], "structure": {"cell": {"a": 6.007}, "sites": [["Sc", "4a", 0, 0, 0], ["Ni", "8c", 0.25, 0.25, 0.25], ["Al", "4b", 0.5, 0.5, 0.5]], "relaxed_in": "r²SCAN", "starting_structure": "a calculated one from the Materials Project"}, "values": {"unscreened_plasma_energy_of_free_electrons_eV": 5.41, "lowest_plasmon_eV": 15.53, "interband_onset_eV": null, "reflectance_percent": {"450 nm": 41, "550 nm": 42, "633 nm": 40, "650 nm": 39}, "permittivity_at_633_nm": {"ε1": 1.1, "ε2": 9.7}, "interband_ε2": {"0.5 eV": 30, "0.75 eV": 30, "1 eV": 49, "1.25 eV": 18, "1.5 eV": 9.1, "2 eV": 9.9, "3 eV": 12, "5 eV": 12}, "colour_CIELAB": {"L*": 71, "a*": -1, "b*": 0, "C*": 1}, "sunlight_absorbed_by_an_opaque_piece_percent": 41, "daylight_through_a_10_nm_film_percent": 37, "absorption_of_a_small_sphere_in_water_um2_per_um3": {"400 to 700 nm": 20, "700 to 1350 nm": 7.7}, "mean_interband_ε2_from_800_to_2500_nm": 27}, "ground_state": {"method": "r²SCAN", "program": "dft", "energy_above_hull_meV_per_atom": 0, "magnetic_order": "none"}, "notes_on_the_results": {"notes": ["The mean ε₁ first rises through zero at 1.89 eV, but with an ε₂ of 8.6 that is too damped to count as a plasmon. The lowest zero that is sharp, or has little loss, is the plasmon at 15.53 eV.", "Up to 8 eV, the mean ε₂ of the transitions between bands has local peaks of 47 at 1.0 eV, 12 at 2.5 eV and 13 at 4.9 eV. It is already over 1 at 0.3 eV, the lowest energy that is looked at, so no onset is given. A clear window, in which it stays under 1 just above the plasmon, is looked for only where the plasmon lies under 5 eV.", "Between 0.5 and 5 eV, a small sphere of it in water absorbs with its most prominent peak at 1.76 eV, where its cross-section for each volume is 25 μm² per μm³ and ε is −3.6 + 7.5i. By 5 eV that cross-section has risen further, to 42. The sphere's plasmon needs ε₁ near −3.5 and a small ε₂."]}, "run_times": {"this_property": ["r²SCAN single point with independent-particle optics (4 atoms, 10×10×10 k-mesh, 33 empty bands): 28 s on 4 vCPUs (AMD EPYC)."]}}